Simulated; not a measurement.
{"series": "Scattering at Rh(110), with adsorbed oxygen", "what_changes": "its amount", "about": "These values are gathered from the members' own records, and the series may have further members that aren't given here. A pair of members is compared in the methods that have both. The methods disagree on it if two put it in opposite orders, each by more than any stated margin, and it's otherwise too close to tell if one is within that margin. Signs are counted likewise. A percentage is null where the mean size is within the margin. Agreement between methods doesn't show that they're right.", "quantities": [{"quantity": "drift_lost", "methods_and_checks": ["Plane-wave PAW DFT in the DFT code gave the probabilities with which the face reflects each Bloch state at the Fermi level of a half-infinite crystal into each other one. Boltzmann's equation then gave what that costs a current along the face, with the crystal's own band velocities and one mean free path for all states. Nothing is fitted. Structures were relaxed in r²SCAN (with rVV10 under a sheet), in cells about 1 nm wide, but for steps and ordered layers. A learned potential first relaxed any defects and roughness, and annealed or melted any cover that was laid at random, which may have ordered. All methods share those structures. Faces and their endings were chosen by their geometry, and not by their energies. drift_lost is 0 for a face that keeps every electron's velocity along it, and 1 for a diffuse one, and it passes 1 where electrons are turned back. One minus it is the specularity that gives a thick film the same resistivity under Fuchs' boundary condition on this crystal's own Fermi surface. That isn't the one that the free-electron formula would fit, nor the share that keeps its wavevector. The added resistivity times the thickness is for one such face on a film that is much thicker than the mean free path, and doesn't depend on that path. Both are means over the current's directions in the face, unless one is named. A point defect's cross-section is the rise in drift_lost over the flat bare face's, times the area for each defect. The atoms are frozen. Left out are roughness on scales beyond the cell, any conduction by surface states or by a covering layer itself, collisions while an electron lingers at the face, and a thin film's own quantised bands. This method missed its lab check. The main method differed from 14 measured rises in resistivity of thin single-crystal films, of 6 elemental metals, by a factor of 1.8 on average (all too low), with a guessed roughness or cover and the other face diffuse. In the one magnet it was over fourfold too low. It differed from 12 measured effects of covering or roughening a face by a factor of 2.0 on average, and on differences between one metal's covers did hardly better than predicting none. Nearly all of those measurements are from one laboratory. No compound has a firm check. Earlier calculations of scattering at faces missed too. For adsorbates in eight small cells, a cutoff of 570 eV, a thicker slab and a denser self-consistent mesh each moved drift_lost by at most 1.5%, four times the summed k-points by at most 3% (but one bare face's by 7%), and a deeper and finer relaxation by at most 6%. Cells 1.5 times as wide moved it by at most 3% for four rough faces and by +13% for an oxidised one, and raised four lone adsorbates' cross-sections by 0 to 23%. A smearing of 0.2 eV can itself change a face's reflections. Quantum wave packets, in tight-binding models fitted to DFT, were run on wide unrelaxed films 4 to 10 nm thick, with a lifetime of 15 fs. Their rise over the bulk's resistivity was the following multiple of this model's for the same finite film: 1.07 to 1.4 for rough Cu(111) and Cu(100), 1.4 to 1.6 for rough Rh(111), 1.6 to 2.4 for rough Mo(100), 0.8 to 0.9 for flat Cu(111), 1.2 to 1.3 for flat Rh(111), and 1.6 to 1.9 for flat Mo(100). On flat Cu(100) they gave a rise of 2 to 4%, where this model gives under 0.5%."], "members": [{"member": "flat and bare", "r²SCAN": 0.507, "PBEsol": 0.481, "LAK": 0.523}, {"member": "one adsorbed O in the cell", "note": "It has one in each 123 Å².", "r²SCAN": 0.596, "PBEsol": 0.579, "LAK": 0.61}, {"member": "about 8 O atoms on each nm², laid at random and annealed", "note": "Its two samples' drift_lost differs by 0.08.", "r²SCAN": 0.893, "PBEsol": 0.882, "LAK": 0.905}, {"member": "about 16 O atoms on each nm², laid at random and annealed", "note": "Its own record has a doubt.", "r²SCAN": 0.901, "PBEsol": 0.892, "LAK": 0.913}], "agreement": {"margin": 0.02, "all methods": {"on_each_member's_sign": {"agree": 4, "disagree": 0}, "on_each_pair's_order": {"agree": 5, "disagree": 0, "too_close_to_tell": 1}}, "PBEsol against r²SCAN": {"on_each_member's_sign": {"agree": 4, "disagree": 0}, "on_each_pair's_order": {"agree": 5, "disagree": 0, "too_close_to_tell": 1}, "mean_difference": -0.0158, "mean_absolute_difference_as_percent_of_the_mean_size": 2.2, "mean_absolute_difference_in_changes_between_members_as_percent_of_their_mean_size": 3.9}, "LAK against r²SCAN": {"on_each_member's_sign": {"agree": 4, "disagree": 0}, "on_each_pair's_order": {"agree": 5, "disagree": 0, "too_close_to_tell": 1}, "mean_difference": 0.0135, "mean_absolute_difference_as_percent_of_the_mean_size": 1.9, "mean_absolute_difference_in_changes_between_members_as_percent_of_their_mean_size": 0.9}}}]}